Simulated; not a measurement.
{"material": "Fm-3m NdSe(100) on P6/mmm CoSn(10-10)", "family": "joints between two conductors", "design": {"substrate": "CoSn", "film": "NdSe", "fit": 1}, "method": "One abrupt interface between two stoichiometric slabs in vacuum, at 0 K, with the film strained to the substrate. Indices are on the axes of each space group's standard setting. Each crystal was relaxed beforehand in r²SCAN+rVV10 in VASP. The learned potential PET-MAD ranked its faces and endings, and with D3 chose the arrangement, and but for magnetic metals and some other magnets set the film's thinning and inner displacements and each slab's far face, which DFT holds as they are. r²SCAN+rVV10 in our DFT code (PAW, 480 eV, dipole correction) relaxed up to 6 Å on each side of the interface, and the same atoms of each slab alone, for up to three pairs of endings. The values are those of the pair with the highest work of separation less the cost of its two cuts, which is the potential's less what the bare slabs gain in DFT.", "check_against_measurements": {"summary": "The works were compared with published values for 30 pairs. The 6 pairs of solid elements, whose values rest on estimated surface energies, were 0.27 J/m² off (root mean square), but the 24 of a metal on a carbide, nitride or boride, mostly measured as liquid drops and then raised by 28% (the median by which the solid metals' calculated surface energies exceed their liquids' measured surface tensions), were 1.3 J/m² too high on average, and their differences hardly beat predicting none (1.15 against 1.26 J/m²). The work functions of 41 faces, nearly all of elements, were 0.31 eV off, and 0.11 eV too low on average. Works between other compounds, and the distance, are unchecked. About a fifth of the library was added after this comparison: most of its magnets, ordered alloys and semimetals, every crystal of over 24 atoms, and those with Pr, Nd or a noble gas.", "properties": {"work of separation": {"bar": "missed, with an error in a change of 1.18 J/m², against a bar of 0.45 and 1.44 for predicting no change", "least_change_taken_as_resolved": "1.45 J/m²"}, "contact potential": {"bar": "missed, with an error in a change of 0.41 eV, against a bar of 0.30 and 0.82 for predicting no change", "least_change_taken_as_resolved": "0.45 eV"}}}, "warnings": ["CoSn is taken to have no magnetic order, and so has no spin here, whether or not r²SCAN would give it a moment.", "The 4f electrons of Nd are held in the core, as for a trivalent atom, by pslibrary's PAW files with an added f projector that was set by agreement with VASP.", "Nothing tests how far the two crystals would react in time, or whether this interface could be grown. Other faces, endings or oxygen contents can give very different values."], "substrate": {"formula": "CoSn", "space_group": "P6/mmm", "lattice_lengths_A": [5.231, 5.231, 4.174], "face": "(10-10)", "cells_in_the_ending": 1, "outer_planes_before_relaxing": "CoSn, Sn at 1.5 Å, Co₂ at 2.3 Å", "on_the_relaxed_bare_face": "each element's outermost atom lies at a depth of 0.0 Å for Co and 0.0 Å for Sn", "bare_work_function_eV": 4.37}, "film": {"formula": "NdSe", "space_group": "Fm-3m", "lattice_lengths_A": [5.956, 5.956, 5.956], "face": "(100)", "cells_in_the_ending": 1, "outer_planes_before_relaxing": "NdSe, NdSe at 3.0 Å", "on_the_relaxed_bare_face": "each element's outermost atom lies at a depth of 0.0 Å for Se and 0.4 Å for Nd", "note": "The lattice lengths are the unstrained crystal's, and the bare levels the strained film's.", "bare_work_function_eV": 2.62}, "fit": "5 cells of NdSe(100) on 4 of CoSn(10-10), with [011] along [0001], in 87.3 Å² and 112 atoms; the film is strained by −0.6% and −0.9% in the plane and +0.4% along its normal", "values": {"work_of_separation_J_per_m2": 1.81, "shortest_distance_across_A": 2.37, "contact_potential_eV": -1.75}, "standard_errors": {}, "definitions": {"work_of_separation_J_per_m2": "The energy to part the interface into two relaxed slabs, with the film still strained.", "shortest_distance_across_A": "The shortest distance between an atom of the substrate and one of the film.", "contact_potential_eV": "The film's work function less the substrate's, on the bare faces that join."}, "search": ["the learned potential PET-MAD, with D3's dispersion, relaxed 32 placings of 2 pairs of endings, and has a work of separation of 1.94 J/m² for this one", "CoSn ends, before relaxing and in one cell of its face, in CoSn, Sn at 1.5 Å, Co₂ at 2.3 Å", "NdSe ends, before relaxing and in one cell of its face, in NdSe, NdSe at 3.0 Å", "the potential has no spin, and was given La in place of Nd"], "other_endings": ["in the same DFT with CoSn ending in Sn, Co₂ at 0.8 Å, Sn at 1.5 Å, which ranks 0.15 J/m² behind: contact potential −1.70 eV and work of separation 1.64 J/m², with a bare work function of 4.32 eV for CoSn and Nd–Co nearest across (its joined cell's furthest atom, of Nd, moved 0.91 Å)"], "bonding": "shortest distance across 2.37 Å (Se–Co, the film's atom first); contacts within 1.17 times their covalent radii and 0.7 Å of both atoms' shortest: Se–Co 3.4 per nm² at 2.37–2.44 Å, Nd–Co 6.9 per nm² at 2.81–3.14 Å, Nd–Sn 12.6 per nm² at 3.26–3.58 Å", "structure": {"cell_A": [[4.174, 0.0, 0.0], [0.0, 20.924, 0.0], [0.0, 0.0, 38.4]], "symbols": "Sn Co Co Sn Co Sn Sn Co Co Sn Co Sn Sn Co Co Sn Co Sn Sn Co Co Sn Co Sn Sn Co Co Sn Co Sn Sn Co Co Sn Co Sn Sn Co Co Sn Co Sn Sn Co Co Sn Co Sn Sn Co Co Sn Co Sn Sn Co Co Sn Co Sn Sn Co Co Sn Co Sn Sn Co Co Sn Co Sn Nd Se Nd Se Nd Se Nd Se Nd Se Nd Se Nd Se Nd Se Nd Se Nd Se Nd Se Nd Se Nd Se Nd Se Nd Se Nd Se Nd Se Nd Se Nd Se Nd Se", "substrate_atoms": 72, "positions_from_the_learned_potential_A": [[2.08, 20.92, 7.13], [4.17, 1.23, 8.06], [4.17, 4.0, 8.06], [2.08, 2.61, 8.56], [4.17, 2.62, 10.16], [0.01, 5.23, 10.25], [2.09, 2.62, 11.66], [0.0, 3.92, 12.46], [0.0, 1.31, 12.46], [2.09, 5.23, 13.21], [0.0, 5.23, 14.74], [0.0, 2.61, 14.68], [2.09, 0.01, 16.28], [0.0, 1.39, 16.94], [4.17, 3.83, 16.94], [2.09, 2.62, 18.05], [4.17, 2.61, 19.49], [0.01, 0.03, 19.02], [2.08, 5.23, 7.13], [4.17, 6.46, 8.06], [4.17, 9.23, 8.06], [2.08, 7.85, 8.56], [4.17, 7.85, 10.16], [0.01, 10.46, 10.25], [2.09, 7.85, 11.66], [0.0, 9.15, 12.46], [0.0, 6.54, 12.46], [2.09, 10.46, 13.21], [0.0, 10.4, 14.71], [0.0, 7.83, 14.7], [2.09, 5.22, 16.28], [0.0, 6.58, 16.96], [0.0, 9.07, 16.99], [2.09, 7.82, 18.03], [0.0, 7.82, 19.49], [0.0, 5.19, 19.03], [2.08, 10.46, 7.13], [4.17, 11.69, 8.06], [4.17, 14.46, 8.06], [2.08, 13.08, 8.56], [4.17, 13.08, 10.16], [0.01, 15.69, 10.25], [2.09, 13.08, 11.66], [0.0, 14.39, 12.46], [0.0, 11.77, 12.46], [2.09, 15.69, 13.21], [0.0, 15.76, 14.71], [0.01, 13.08, 14.65], [2.09, 10.36, 16.24], [0.01, 11.77, 16.83], [0.01, 14.38, 16.83], [2.1, 13.08, 17.6], [0.01, 13.07, 19.0], [0.02, 10.51, 19.11], [2.08, 15.69, 7.13], [4.17, 16.92, 8.06], [4.17, 19.69, 8.06], [2.08, 18.31, 8.56], [4.17, 18.31, 10.16], [0.01, 0.0, 10.25], [2.09, 18.31, 11.66], [0.0, 19.62, 12.46], [0.0, 17.0, 12.46], [2.09, 20.92, 13.21], [4.17, 0.01, 14.74], [0.0, 18.33, 14.7], [2.09, 15.79, 16.24], [0.0, 17.08, 16.99], [4.17, 19.57, 16.96], [2.09, 18.33, 18.03], [4.17, 18.33, 19.49], [0.02, 15.64, 19.11], [4.17, 2.62, 30.94], [2.08, 4.71, 31.27], [2.08, 4.71, 28.07], [4.17, 2.62, 28.03], [4.17, 2.62, 24.98], [2.08, 4.72, 24.8], [2.08, 4.74, 21.52], [4.17, 2.62, 21.88], [4.17, 19.36, 30.94], [2.08, 0.53, 31.27], [2.08, 0.52, 28.07], [4.17, 19.36, 28.03], [4.17, 19.35, 24.98], [2.08, 0.52, 24.8], [2.08, 0.49, 21.52], [4.16, 19.16, 21.84], [4.17, 15.18, 30.94], [2.08, 17.27, 31.27], [2.08, 17.26, 28.07], [4.17, 15.17, 28.03], [4.17, 15.17, 25.1], [2.08, 17.27, 24.91], [2.07, 17.08, 21.5], [4.15, 15.01, 22.25], [4.17, 10.99, 30.94], [2.08, 13.08, 31.27], [2.08, 13.08, 28.07], [4.17, 10.99, 28.03], [4.17, 10.99, 25.1], [2.08, 13.08, 25.04], [2.05, 13.07, 20.95], [4.15, 11.14, 22.25], [4.17, 6.81, 30.94], [2.08, 8.9, 31.27], [2.08, 8.89, 28.07], [4.17, 6.8, 28.03], [4.17, 6.81, 24.98], [2.08, 8.89, 24.91], [2.08, 9.07, 21.5], [4.17, 7.0, 21.84]], "relaxed_positions_A": [[2.08, 20.92, 7.13], [4.17, 1.23, 8.06], [4.17, 4.0, 8.06], [2.08, 2.61, 8.56], [4.17, 2.62, 10.16], [0.01, 5.23, 10.25], [2.09, 2.62, 11.66], [0.0, 3.92, 12.46], [0.0, 1.31, 12.46], [2.09, 5.23, 13.21], [-0.0, 5.23, 14.75], [-0.0, 2.62, 14.65], [2.09, -0.0, 16.27], [-0.0, 1.42, 16.91], [4.17, 3.81, 16.91], [2.09, 2.62, 18.05], [4.17, 2.61, 19.49], [0.0, 0.06, 19.0], [2.08, 5.23, 7.13], [4.17, 6.46, 8.06], [4.17, 9.23, 8.06], [2.08, 7.85, 8.56], [4.17, 7.85, 10.16], [0.01, 10.46, 10.25], [2.09, 7.85, 11.66], [0.0, 9.15, 12.46], [0.0, 6.54, 12.46], [2.09, 10.46, 13.21], [0.0, 10.38, 14.72], [-0.0, 7.83, 14.69], [2.09, 5.23, 16.28], [-0.0, 6.59, 16.95], [-0.0, 9.04, 17.0], [2.09, 7.82, 18.09], [-0.0, 7.74, 19.52], [-0.0, 5.17, 19.0], [2.08, 10.46, 7.13], [4.17, 11.69, 8.06], [4.17, 14.46, 8.06], [2.08, 13.08, 8.56], [4.17, 13.08, 10.16], [0.01, 15.69, 10.25], [2.09, 13.08, 11.66], [0.0, 14.39, 12.46], [0.0, 11.77, 12.46], [2.09, 15.69, 13.21], [0.0, 15.78, 14.72], [-0.0, 13.08, 14.65], [2.09, 10.34, 16.25], [-0.0, 11.74, 16.81], [-0.0, 14.41, 16.81], [2.09, 13.08, 17.5], [-0.0, 13.08, 18.92], [0.0, 10.51, 19.11], [2.08, 15.69, 7.13], [4.17, 16.92, 8.06], [4.17, 19.69, 8.06], [2.08, 18.31, 8.56], [4.17, 18.31, 10.16], [0.01, 0.0, 10.25], [2.09, 18.31, 11.66], [0.0, 19.62, 12.46], [0.0, 17.0, 12.46], [2.09, 20.92, 13.21], [4.17, 0.0, 14.75], [-0.0, 18.33, 14.69], [2.09, 15.82, 16.25], [0.0, 17.11, 17.0], [4.17, 19.56, 16.95], [2.09, 18.34, 18.09], [4.17, 18.42, 19.52], [0.0, 15.65, 19.11], [4.17, 2.62, 30.72], [2.08, 4.72, 31.05], [2.08, 4.71, 27.84], [4.17, 2.62, 27.8], [4.17, 2.62, 24.86], [2.09, 4.72, 24.67], [2.09, 4.72, 21.46], [4.17, 2.62, 21.86], [4.17, 19.36, 30.72], [2.08, 0.53, 31.05], [2.08, 0.53, 27.84], [4.17, 19.36, 27.8], [4.17, 19.33, 24.86], [2.09, 0.51, 24.67], [2.09, 0.51, 21.46], [4.17, 19.19, 21.83], [4.17, 15.18, 30.72], [2.08, 17.27, 31.05], [2.08, 17.27, 27.84], [4.17, 15.17, 27.8], [4.17, 15.17, 24.95], [2.09, 17.26, 24.75], [2.09, 17.09, 21.44], [4.17, 15.01, 22.16], [4.17, 10.99, 30.72], [2.08, 13.09, 31.05], [2.08, 13.08, 27.84], [4.17, 10.99, 27.8], [4.17, 10.99, 24.95], [2.09, 13.08, 24.87], [2.09, 13.08, 20.8], [4.17, 11.15, 22.16], [4.17, 6.81, 30.72], [2.08, 8.9, 31.05], [2.08, 8.9, 27.84], [4.17, 6.8, 27.8], [4.17, 6.83, 24.86], [2.09, 8.9, 24.75], [2.09, 9.07, 21.44], [4.17, 6.97, 21.84]], "largest_force_eV_per_A": 0.013}, "run_times": ["structure search with the learned potential PET-MAD and D3 (112 atoms): 218 s on 16 vCPUs (AMD EPYC).", "r²SCAN+rVV10 relaxation of a slab in our DFT code, 5 runs (40 to 112 atoms): 99 to 1,043 s each on 16 vCPUs (AMD EPYC).", "r²SCAN+rVV10 single point of a slab in our DFT code, 5 runs (40 to 112 atoms): 24 to 400 s each on 16 vCPUs (AMD EPYC)."]}